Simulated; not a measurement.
{"property": "capture of carriers at a defect's level", "host": "bixbyite In₂O₃", "formula": "In2O3", "space_group": "Ia-3", "defect": "N on a site of O next to a vacancy of In", "symbol": "N_O–v_In", "level": "(+1/0)", "lies_on": "site 2 of In's 2 kinds (6 O at a mean 2.19 Å in the crystal)", "method": "Every value is calculated by DFT, and not measured, in our plane-wave PAW DFT code. Each is under its method's name: the screened hybrid HSE06; DD-r²SCAN, which is r²SCAN with a share of 1/ε∞ = 0.232 of unscreened exact exchange; the middle-range hybrid HISS; or plain r²SCAN, whose gap is too narrow. The cell has 160 sites, on r²SCAN's lattice, with one mean-value k-point and smooth cutoffs centred on 510 eV (HSE06 and HISS) and 540 eV (DD-r²SCAN and r²SCAN). Each charge's start came from a search of many sites, shapes and spins in r²SCAN and HSE06, on an earlier build. HSE06 relaxed those starts. To find two states that a downhill path joins, one charge's structure is then given the other charge and relaxed. Each method relaxed both states at those spins, and followed each along the line through the minima, with closed shells kept unpolarised. Lower electronic states were searched for at both minima's structures, and not at the other points. The points take a looser SCF tolerance than the default, which moved a test's energy by under 0.2 meV. Where the carrier leaves its orbital on the defect, the difference of the two curves is extended as a straight line. Levels have Kumagai and Oba's correction (Phys. Rev. B 89, 195205), and count from that method's own band edges. The ions beyond the cell are added, as a second vibration that a point charge displaces, to the relaxation energies, Huang–Rhys factors, light, barriers and cross-sections. Cross-sections follow Alkauskas, Yan and Van de Walle (Phys. Rev. B 90, 075202), on each method's anharmonic curves. All take HSE06's electron–phonon coupling with the bands within 26 meV of the edge, uncorrected for the cell's charge, and a point charge's Sommerfeld factor at HSE06's harmonic mean mass. That analysis is by our own code. There is no spin–orbit coupling, dispersion term, vibrational entropy or narrowing of the gap by vibrations.", "lab_check": {"result": "This kind missed most of the marks that were set before it was compared with measurements. Only its levels passed. The figures are HSE06's, mostly for Si, Ge and GaN, and no gate oxide or silicon nitride was checked.", "levels": "Passed in HSE06 and DD-r²SCAN, and missed in the other two. 55 of 57 were found, and missed by 0.13 eV on average (10% of the gap), and by up to 0.67. DD-r²SCAN's missed by 0.13, HISS's by 0.18 and r²SCAN's by 0.28. Differences within a host missed by 0.14 eV, which is 90% of their mean size, though those over 0.2 eV had the right sign in 93% of pairs. The only three in oxides (Ga₂O₃ and ZnO) were all about 0.4 eV too shallow (34 to 71% of their depth). HSE06's gaps of GaN and AlN are 8% too narrow, and the other hybrids' 5 to 16% too wide. Oxides' gaps may be further off.", "relaxation_energies": "Missed. 20 were too large by 0.17 eV on average (53% of the measured mean), as an offset and not a factor, and the other hybrids' were larger still. In GaN about 0.07 eV of that comes from how the measured ones are defined. Changes within a host were good to 28%, and those over 0.1 eV had the right sign in 96% of pairs. Ten phonon energies were 37% too low, largely as they leave out the ions beyond the cell.", "light": "Missed. All 16 energies were too low, by 0.45 eV on average (17%; DD-r²SCAN's missed by 12% and HISS's by 11%) and by up to 1.3 in ZnO, though changes over 0.2 eV within a host all had the right sign. Ten widths in GaN were within 11% on average, but their order was unreliable.", "cross_sections": "Missed badly. 30 of 44 got a value. The 16 that release under three times their relaxation energy were off by a median factor of 10, and by up to 10⁵. The other 14 were off by a median factor of about 6,000, and by up to 10¹⁰ or more, nearly all too low, as were all 7 at attractive centres.", "barriers": "Missed. The cross-sections' own had a value for only 11, which missed by 0.02 eV on average, or as much as their size. Of the 16 classical barriers on the curves, 8 were under 0.1 eV, and the rest were 0.12 to 2.3 eV. So a high barrier or a small cross-section here doesn't show that the real capture is slow."}, "known_error": "A random sample, of 69 levels of 25 defects, was repeated in HSE06 in a cell about twice as large, at one k-point. In gaps over 2 eV the levels moved by 0.3% of the gap on average, the relaxation energies by 1.5% of their mean and the barriers by 5% of theirs. In narrower gaps those were 1.3%, 7% and 27%, the last mostly in a few cases. Cross-sections typically moved under twofold, but at worst by over 10⁵ (in Ge). By the later, fuller set of those repeats, about one in nine distances between the minima, and one in seven Huang–Rhys factors, moved by 10% or more. Searching 26 crossings in all coordinates changed their barriers by about 20% of their mean, and lowered 5 by over 0.1 eV. In a small cell, VASP's HSE06 repeated 172 sums of the two relaxation energies to 0.3% of their mean in the wider gaps, and to 0.5% in the narrower. In one more it ended in another electronic state, and was 55% higher. A barrier that rests on an extended curve is rough. Searching 61 defects again, with three times the random moves, found a lower state at 7 of their 183 stable charges (4%).", "definitions": "Q is the mass-weighted distance along the straight line from the higher charge's minimum (x = 0) to the lower's (x = 1). A charge's relaxation energy is its energy at the other's structure above its own minimum. Its phonon energy is from the cell's curvature along Q about that minimum, and its Huang–Rhys factor counts the phonons in its relaxation. A barrier on the curves is the least classical energy at which the two states meet, with the carrier at its band's edge. Tunnelling or a crossing off the line can make a real activation energy far lower, and a repulsive centre's field adds to it. Marcus's is (released − λ)²/4λ, for the mean relaxation energy λ, where the two are within twofold. A capture is inverted if it releases more than the final charge's relaxation energy. Light's energies are vertical ones, between the level and that band's edge. They're given where they lie in the gap and both charges keep the carrier on the defect, and don't show that it glows. A width is at half height, for a Gaussian. It takes one vibration along the line for all those in the cell, and so is narrower than they would give wherever soft and stiff ones both take part. A cross-section is for direct capture by many phonons alone, into one final structure, and is the coefficient over √(3kT/m), with the density-of-states mass. It leaves out capture through excited or hydrogen-like states, other vibrations, Auger capture and light, so a real one can be far larger. The carrier is taken to be in its band, though many oxides trap holes by themselves. A host's atom between the sites, with an empty site beside it, has sometimes just swung aside by about 1 Å, with its bonds whole. A small v is a vacancy.", "notes_with_values_in_HSE06_unless_they_name_another_method": ["In this host HSE06 traps a hole with no defect, about 0.12 eV from its band's edge. So a defect binds one only by as much as its level is deeper than that.", "Some of these results are doubtful; see the notes after them."], "band_gap_eV": {"HSE06": 2.6, "DD-r²SCAN": 3.52, "HISS": 3.55, "r²SCAN": 1.67}, "level_above_valence_band_eV": {"HSE06": 1.84, "DD-r²SCAN": 2.12, "HISS": 2.21, "r²SCAN": 1.1}, "distance_between_the_minima_u½Å": {"HSE06": 4.25, "DD-r²SCAN": 4.37, "HISS": 4.34, "r²SCAN": 4.24}, "longest_move_of_an_atom_Å": {"HSE06": 0.53, "DD-r²SCAN": 0.58, "HISS": 0.58, "r²SCAN": 0.53}, "part_of_each_relaxation_energy_from_ions_beyond_the_cell_eV": 0.22, "states": [{"charge": 1, "net_spin_μB": 1, "structure_in_HSE06": "One O lies between the sites, with 1 N at 1.14 Å, 8 O at 2.81 to 3.50 Å and 3 In at 3.08 to 3.16 Å. One N lies 0.84 Å from a 4-fold site of O, with 1 O at 1.14 Å. A 6-fold site of In is empty, 1.20 Å from the O and 1.39 Å from the N. A 4-fold site of O is empty, 1.14 Å from the O and 2.22 Å from the N. The two empty sites are 2.14 Å apart. Those two atoms are 1.14 Å apart. Only an atom's twelve nearest neighbours are counted, and others may be as near as the last.", "relaxation_energy_eV": {"HSE06": 1.37, "DD-r²SCAN": 1.48, "HISS": 1.62, "r²SCAN": 0.97}, "phonon_energy_meV": {"HSE06": 24, "DD-r²SCAN": 24, "HISS": 25, "r²SCAN": 22}, "Huang_Rhys_factor": {"HSE06": 50.0, "DD-r²SCAN": 55.0, "HISS": 59.0, "r²SCAN": 37.0}}, {"charge": 0, "net_spin_μB": 2, "structure_in_HSE06": "One N lies 0.80 Å from a 4-fold site of O, with 1 O at 1.23 Å and 2 In at 2.50 to 2.55 Å. A 6-fold site of In is empty, 1.79 Å from the N. Of the host's other atoms, these have drawn apart: In–O from 2.23 to 3.18 Å.", "relaxation_is_a_rough_one_from_an_extended_curve_in": "HSE06, DD-r²SCAN and r²SCAN", "relaxation_energy_eV": {"HSE06": 1.5, "DD-r²SCAN": 1.7, "HISS": 1.76, "r²SCAN": 1.32}, "phonon_energy_meV": {"HSE06": 27, "DD-r²SCAN": 27, "HISS": 28, "r²SCAN": 25}, "Huang_Rhys_factor": {"HSE06": 51.0, "DD-r²SCAN": 57.0, "HISS": 58.0, "r²SCAN": 47.0}}], "electron_capture": {"reaction": "N_O–v_In(+1) + e⁻ → N_O–v_In(0)", "centre": "attractive", "energy_released_eV": {"HSE06": 0.77, "DD-r²SCAN": 1.4, "HISS": 1.34, "r²SCAN": 0.57}, "barrier_rests_on_an_extended_curve_in": "DD-r²SCAN and r²SCAN", "barrier_on_the_curves_eV": {"DD-r²SCAN": 0.01, "HISS": 0.03}, "Marcus's_barrier_eV": {"HSE06": 0.08, "DD-r²SCAN": 0.01, "HISS": 0.02, "r²SCAN": 0.07}, "absorbed_light_that_frees_the_carrier_eV": {"HSE06": 2.14, "DD-r²SCAN": 2.88, "HISS": 2.96, "r²SCAN": 1.54}, "doubts_on_the_cross_section": "An attractive centre often captures much faster through its hydrogen-like states.", "direct_multiphonon_cross_section_at_300_K_cm²": {"HSE06": 3.9e-17, "DD-r²SCAN": 1.6e-15, "HISS": 8.9e-16, "r²SCAN": 2.9e-17}, "its_range_among_the_hybrids_in_decades": 1.6, "in_HSE06": {"coupling_eV_per_u½Å": 0.0045, "coupling_taken_at": "N_O–v_In(0)", "Sommerfeld_factor_at_300_K": 7.3, "coefficient_at_300_K_cm³_per_s": 9.7e-10, "cross_section_cm²": {"150 K": 8.1e-18, "450 K": 6.8e-17}, "its_activation_energy_near_300_K_eV": 0.05}}, "hole_capture": {"reaction": "N_O–v_In(0) + h⁺ → N_O–v_In(+1)", "centre": "neutral", "energy_released_eV": {"HSE06": 1.84, "DD-r²SCAN": 2.12, "HISS": 2.21, "r²SCAN": 1.1}, "barrier_rests_on_an_extended_curve_in": "HSE06, DD-r²SCAN, HISS and r²SCAN", "barrier_on_the_curves_eV": {"HSE06": 0.06, "HISS": 0.07, "r²SCAN": 0.01}, "Marcus's_barrier_eV": {"HSE06": 0.03, "DD-r²SCAN": 0.04, "HISS": 0.04, "r²SCAN": 0.0}, "emitted_light_eV": {"HSE06": 0.47, "DD-r²SCAN": 0.64, "HISS": 0.59, "r²SCAN": 0.13}, "its_width_at_0_K_eV": {"DD-r²SCAN": 0.44}, "no_cross_section": "No usable electron–phonon coupling was obtained."}, "agreement_between_methods": {"the_level_lies": {"in the gap's upper half": "HSE06, DD-r²SCAN, HISS and r²SCAN"}, "the_lower_barrier_on_the_curves_is": {"neither, within 0.05 eV or both too high": "HSE06 and HISS", "the electron's": "DD-r²SCAN", "the hole's": "r²SCAN"}, "the_electron's_capture_is": {"not inverted": "HSE06, DD-r²SCAN, HISS and r²SCAN"}, "the_hole's_capture_is": {"inverted": "HSE06, DD-r²SCAN, HISS and r²SCAN"}, "range_of_λ_among_the_hybrids_as_percent_of_its_mean": 16}, "atoms_in_HSE06": {"orbital_that_takes_the_carrier": "By Löwdin's projections at x = 0.4 and one k-point, which can make like atoms differ, it has 50% on N1 (mostly p) and 30% on O1 (mostly p), and 1% on the half of the atoms that is furthest from the defect.", "bonds_and_near_distances_that_change_most_Å_from_+1_to_0": ["O1–O2 3.236 → 3.876", "O2–N1 2.580 → 3.215", "O1–O4 3.069 → 3.533", "In5–N1 2.918 → 2.503", "In4–N1 2.860 → 2.548", "O1–N1 1.139 → 1.231", "In8–O11 2.273 → 2.198", "O9–In6 2.259 → 2.186", "O10–In7 2.273 → 2.200"], "shortest_distances_between_a_vacancy's_neighbours_Å": ["O–N 1.14 → 1.23 (2.96 in the perfect crystal)", "O–N 2.58 → 3.22 (2.81 in the perfect crystal)", "O–O 2.81 → 3.24 (2.81 in the perfect crystal)", "O–O 3.01 → 3.09 (2.83 in the perfect crystal)", "O–O 3.03 → 3.11 (2.81 in the perfect crystal)", "O–O 3.05 → 3.09 (2.83 in the perfect crystal)"], "columns": "atom | place at x = 0, in Å from the defect's middle | move to x = 1, in Å | moments at x = 0 and 1, in μB | Bader charges likewise", "nearest_atoms": ["O1 | -0.13 -0.04 0.16 | -0.05 -0.14 0.51 | 0.35 0.60 | -0.49 -0.65", "N1 | 0.72 0.71 0.23 | -0.08 0.03 0.47 | 0.56 1.07 | 0.38 -0.12", "O2 | 1.68 1.49 -2.04 | 0.07 0.07 -0.17 | -0.01 0.01 | -1.25 -1.28", "O3 | -1.36 -1.08 -2.14 | -0.02 -0.01 -0.06 | 0.00 0.00 | -1.27 -1.28", "In1 | -2.08 -2.38 -0.71 | 0.03 0.03 -0.01 | 0.00 0.00 | 1.93 1.93", "In2 | 0.23 -2.48 2.04 | 0.02 0.09 -0.03 | 0.01 0.02 | 1.93 1.96", "O4 | -1.28 1.97 -1.84 | -0.01 0.02 -0.04 | 0.00 0.00 | -1.28 -1.28", "O5 | 1.65 -1.53 -1.84 | 0.02 -0.01 -0.04 | 0.00 0.00 | -1.28 -1.28", "In3 | -2.54 0.00 2.07 | 0.08 -0.02 -0.03 | 0.01 0.02 | 1.93 1.95", "O6 | -3.38 -1.28 0.55 | 0.00 -0.01 -0.01 | 0.00 0.00 | -1.30 -1.30", "O7 | -1.18 -1.30 3.15 | 0.01 -0.01 0.08 | 0.00 0.01 | -1.30 -1.30", "O8 | -1.23 -3.52 0.93 | 0.01 0.03 0.00 | 0.00 0.00 | -1.30 -1.30", "In4 | 2.91 0.46 2.05 | -0.10 0.03 -0.04 | 0.02 0.06 | 1.94 1.95", "In5 | 0.14 2.93 2.03 | -0.01 -0.11 -0.04 | 0.02 0.06 | 1.93 1.95", "O9 | 1.54 1.75 3.15 | -0.01 0.02 0.12 | 0.00 0.03 | -1.30 -1.30", "O10 | 1.59 -1.00 2.86 | 0.03 -0.01 0.09 | 0.00 0.01 | -1.30 -1.30", "O11 | -1.22 1.45 2.86 | -0.04 0.00 0.09 | 0.00 0.01 | -1.30 -1.30", "In6 | 3.08 2.77 4.45 | -0.01 -0.01 0.01 | 0.00 0.00 | 1.97 1.97", "In7 | 2.41 -2.35 4.50 | 0.00 0.00 0.01 | 0.00 0.00 | 1.97 1.97", "In8 | -2.04 2.80 4.50 | 0.01 0.00 0.01 | 0.00 0.00 | 1.97 1.97"]}, "curves_in_HSE06": {"columns": "x | Q in u½Å | the cell's energy in eV above its own minimum, of N_O–v_In(+1) | of N_O–v_In(0). Brackets mark a point that the curve leaves out, as one charge's electrons are changing their state there or before it, and a dash one that wasn't obtained.", "points": ["-1.32 | -5.64 | 2.292 | –", "-0.98 | -4.16 | 1.411 | (2.587)", "-0.66 | -2.83 | 0.621 | (1.780)", "-0.34 | -1.43 | 0.151 | (1.314)", "0.00 | 0.00 | 0.000 | (1.128)", "0.20 | 0.85 | 0.050 | 0.885", "0.40 | 1.70 | 0.197 | 0.522", "0.60 | 2.55 | 0.434 | 0.238", "0.80 | 3.40 | 0.756 | 0.061", "1.00 | 4.25 | 1.150 | 0.000", "1.30 | 5.55 | (1.768) | 0.151", "1.60 | 6.82 | – | 0.615", "1.90 | 8.07 | – | 1.414", "2.20 | 9.34 | – | 2.612"]}, "host_crystal": {"primitive_cell_Å": ["5.0785 5.0785 5.0785", "5.0785 -5.0785 -5.0785", "-5.0785 5.0785 -5.0785"], "supercell_matrix": [[-1, 1, 0], [-1, -1, -2], [-1, -2, -1]], "nearest_image_Å": 14.4, "means_over_directions_in_r²SCAN": {"optical_permittivity": 4.31, "static_permittivity": 10.5, "mean_longitudinal_optical_phonon_meV": 70}, "masses_of_one_band_and_valley_in_HSE06": {"electron": {"density_of_states": 0.22, "harmonic_mean": 0.22}, "hole": {"density_of_states": 5.0, "harmonic_mean": 4.4}}}, "notes_on_the_results": {"notes_with_values_in_HSE06_unless_they_name_another_method": ["This N_O–v_In(+1) lies 0.52 eV above the lowest that was found at that charge, and so is metastable. The level between the two charges' lowest states is at 2.36 eV from the valence band's edge.", "N_O–v_In(+1) is never the lowest charge (a negative U), by at least 0.02 eV: +2 and 0 are equal at 2.38 eV from the valence band's edge."]}, "run_times": ["HSE06 relaxation and search for lower electronic states in our DFT code, 4 runs (159 atoms): 31 to 38 s each on one H100.", "HSE06 in our DFT code: both charges' relaxations, the points of both curves, and the searches for lower electronic states (159 atoms): 328 s on one H100.", "HSE06 relaxation of the perfect supercell, and band edges in the primitive cell, in our DFT code (160 atoms): 18 s on one H200.", "HSE06 electron–phonon couplings with the band edges in our DFT code (159 atoms): 165 s on one H100.", "DD-r²SCAN in our DFT code: both charges' relaxations, the points of both curves, and the searches for lower electronic states (159 atoms): 342 s on one H100.", "DD-r²SCAN relaxation of the perfect supercell, and band edges in the primitive cell, in our DFT code (160 atoms): 17 s on one H100.", "HISS in our DFT code: both charges' relaxations, the points of both curves, and the searches for lower electronic states (159 atoms): 379 s on one H100.", "HISS relaxation of the perfect supercell, and band edges in the primitive cell, in our DFT code (160 atoms): 38 s on one H200.", "r²SCAN in our DFT code: both charges' relaxations, the points of both curves, and the searches for lower electronic states (159 atoms): 1,260 s on 32 vCPUs (AMD EPYC 9755).", "r²SCAN relaxation of the perfect supercell, and band edges in the primitive cell, in our DFT code (160 atoms): 28 s on 32 vCPUs (AMD EPYC)."]}